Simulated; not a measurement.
{"formula": "Y6GaP2Se3", "space_group": "C2/m", "property": "electric field gradients and quadrupole couplings", "method": {"name": "r²SCAN", "program": "dft", "known_error": "In our tests on 74 crystals, 83 quadrupole couplings of various elements lay typically 10% from the measured ones, and within 25% four times in five, though small ones can be far off."}, "notes": ["The gradients are for atoms at rest. Vzz is the tensor's principal value of largest size. A coupling is the size of eQVzz/h, for the isotope's tabulated quadrupole moment Q (Stone, IAEA, INDC(NDS)-0833, 2021). A site's number counts its element's sites in the structure's order."], "caution": "Some of these results are doubtful; see the notes after them.", "values": {"sites": {"Y1": {"Vzz_1e21_V_per_m2": -3.17, "asymmetry": 0.15}, "Y2": {"Vzz_1e21_V_per_m2": 0.6, "asymmetry": 0.33}, "Y3": {"Vzz_1e21_V_per_m2": 2.9, "asymmetry": 0.04}, "Ga": {"Vzz_1e21_V_per_m2": 6.68, "asymmetry": 0.23, "Vzz_axis": "along b", "isotope": "69Ga", "quadrupole_coupling_size_MHz": 27.6, "highest_NQR_line_MHz": 13.9}, "P": {"Vzz_1e21_V_per_m2": 0.6, "asymmetry": 0.02}, "Se1": {"Vzz_1e21_V_per_m2": -2.93, "asymmetry": 0.43}, "Se2": {"Vzz_1e21_V_per_m2": 1.27, "asymmetry": 0.38}}}, "structure": {"cell": {"a": 17.88, "b": 4.021, "c": 8.263, "beta": 103.99}, "sites": [["Y", "4i", 0.1633, 0, 0.0941], ["Y", "4i", 0.1716, 0, 0.5716], ["Y", "4i", 0.4965, 0, 0.753], ["Ga", "2a", 0, 0, 0], ["P", "4i", 0.3322, 0, 0.6642], ["Se", "2c", 0, 0, 0.5], ["Se", "4i", 0.3315, 0, 0.169]], "relaxed_in": "r²SCAN", "starting_structure": "a calculated one from the Alexandria database"}, "ground_state": {"method": "r²SCAN", "program": "dft", "energy_above_hull_meV_per_atom": 24, "magnetic_order": "none"}, "notes_on_the_results": {"notes": ["By Löwdin's projections, Ga's p orbital along the axis of Vzz holds 0.81 electrons, and the two across it 0.96 each on average. These counts move charge from anions to cations, so they compare only between sites with like neighbours, and to about 0.03 electron. In our tests an imbalance of under 0.2 electron followed the gradient poorly.", "At Y1, Y2, Y3, P, Se1 and Se2, a coarser mesh of k-points may change the gradient by up to a quarter, or by 0.04 × 10²¹ V/m² where it is small."]}, "run_times": {"this_property": ["r²SCAN single point with electric field gradients, 2 runs (12 atoms): 15 s (288 k-points) and 25 s (756 k-points) on 16 vCPUs (AMD EPYC).", "r²SCAN single point (12 atoms, 288 k-points): 18 s on 16 vCPUs (AMD EPYC).", "Together these used 15 vCPU-minutes."]}}